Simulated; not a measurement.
{"formula": "MgZrRhPt", "space_group": "F-43m", "property": "plasma frequency and Fermi velocity", "method": {"name": "r²SCAN", "program": "The DFT code and BoltzTraP2 26.3.1", "known_error": "In our tests on 28 metals, its plasma frequencies missed the measured ones by 13% in the median and were mostly too high, most of all in the magnets Fe and FeSn, at 1.7 and 2.6 times the measured."}, "notes": ["BoltzTraP2 interpolated the bands from 120 irreducible k-points. The sums over the Fermi surface are at 300 K, without spin–orbit coupling. The plasma frequency is Drude's, unscreened. All electrons are taken to have one mean free path λ, which isn't calculated. Correlations that make electrons heavier are left out."], "structure": {"cell": {"a": 6.443}, "sites": [["Mg", "4a", 0, 0, 0], ["Zr", "4b", 0.5, 0.5, 0.5], ["Rh", "4c", 0.25, 0.25, 0.25], ["Pt", "4d", 0.75, 0.75, 0.75]], "relaxed_in": "r²SCAN", "starting_structure": "a calculated one from the Alexandria database"}, "values": {"plasma_frequency_eV": 5.8, "rms_fermi_velocity_1e5_m_per_s": 5.9, "resistivity_times_mean_free_path_1e-16_ohm_m2": 9.11}, "ground_state": {"method": "r²SCAN", "program": "dft", "energy_above_hull_meV_per_atom": 37, "magnetic_order": "none"}, "notes_on_the_results": {"notes": ["On their own k-mesh, these sums have 0.62 states per eV and atom at the Fermi level."]}, "run_times": {"this_property": ["r²SCAN single point with band energies, 3 runs (4 atoms, 9×9×9 k-mesh): from 9 s (bands at 47 k-points) to 17 s (bands at 320 k-points) on 4 vCPUs (AMD EPYC), summing to 36 s.", "BoltzTraP2, band interpolation and Boltzmann transport, 2 runs (4 atoms, 4 bands): 7 s (47 irreducible k-points) and 7 s (120 irreducible k-points) on 4 vCPUs (AMD EPYC).", "Together these used 3.3 vCPU-minutes."]}}